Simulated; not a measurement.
{"formula": "InSb2Se4Br", "space_group": "C2/m", "property": "electric field gradients and quadrupole couplings", "method": {"name": "r²SCAN+rVV10", "program": "dft", "known_error": "In our tests on 74 crystals, 83 quadrupole couplings of various elements lay typically 10% from the measured ones, and within 25% four times in five, though small ones can be far off."}, "notes": ["The gradients are for atoms at rest. Vzz is the tensor's principal value of largest size. A coupling is the size of eQVzz/h, for the isotope's tabulated quadrupole moment Q (Stone, IAEA, INDC(NDS)-0833, 2021). A site's number counts its element's sites in the structure's order.", "Spin–orbit coupling is left out, which can move the gradients at and beside In and Sb. In our tests it moved some heavy elements' by next to nothing, and Bi's in Bi₂Se₃ by over half.", "The remaining notes are on the crystal's structure and ground state.", "The gap in r²SCAN+rVV10 is typically 20 to 30% too narrow, by our tests."], "caution": "Some of these results are doubtful; see the notes after them.", "values": {"sites": {"In": {"Vzz_1e21_V_per_m2": -7.92, "asymmetry": 0.47, "isotope": "115In", "quadrupole_coupling_size_MHz": 148, "highest_NQR_line_MHz": 24.2}, "Sb1": {"Vzz_1e21_V_per_m2": -15.1, "asymmetry": 0.06, "isotope": "121Sb", "quadrupole_coupling_size_MHz": 198, "highest_NQR_line_MHz": 59.3}, "Sb2": {"Vzz_1e21_V_per_m2": -18.0, "asymmetry": 0.18, "isotope": "121Sb", "quadrupole_coupling_size_MHz": 237, "highest_NQR_line_MHz": 70.5}, "Se1": {"Vzz_1e21_V_per_m2": -21.8, "asymmetry": 0.18}, "Se2": {"Vzz_1e21_V_per_m2": 14.3, "asymmetry": 0.9}, "Se3": {"Vzz_1e21_V_per_m2": 5.35, "asymmetry": 0.64}, "Se4": {"Vzz_1e21_V_per_m2": 15.2, "asymmetry": 0.59}, "Br": {"Vzz_1e21_V_per_m2": -15.1, "asymmetry": 0.26, "Vzz_axis": "at 88° to its shortest bond (to In)", "isotope": "79Br", "quadrupole_coupling_size_MHz": 113, "highest_NQR_line_MHz": 57.1}}}, "structure": {"cell": {"a": 20.929, "b": 4.005, "c": 12.056, "beta": 118.65}, "sites": [["In", "4i", 0.1636, 0, 0.4394], ["Sb", "4i", 0.2038, 0, 0.0933], ["Sb", "4i", 0.4523, 0, 0.2222], ["Se", "4i", 0.0381, 0, 0.2162], ["Se", "4i", 0.1798, 0, 0.8594], ["Se", "4i", 0.2877, 0, 0.6556], ["Se", "4i", 0.4015, 0, 0.9768], ["Br", "4i", 0.395, 0, 0.4669]], "relaxed_in": "r²SCAN+rVV10", "starting_structure": "a measured one from the Crystallography Open Database"}, "ground_state": {"method": "r²SCAN+rVV10", "program": "dft", "energy_above_hull_meV_per_atom": 0, "magnetic_order": "none"}, "notes_on_the_results": {"notes": ["By Löwdin's projections, Br's p orbital along the axis of Vzz holds 1.90 electrons, and the two across it 1.75 each on average. These counts move charge from anions to cations, so they compare only between sites with like neighbours, and to about 0.03 electron. In our tests an imbalance of under 0.2 electron followed the gradient poorly.", "Where the asymmetry is near 1, Vzz's sign and axis say little."]}, "run_times": {"this_property": ["r²SCAN+rVV10 single point with electric field gradients (16 atoms, 81 k-points): 19 s on 16 vCPUs (AMD EPYC).", "r²SCAN+rVV10 single point (16 atoms, 81 k-points): 21 s on 16 vCPUs (AMD EPYC).", "Together these used 11 vCPU-minutes."]}}